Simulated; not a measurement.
{"formula": "Nb2(PO4)3", "space_group": "C2/c", "property": "surface energy and work function", "of": {"face": "(0 0 1)", "termination": "NbO2, with O at 0.12 Å beneath it as cut"}, "method": {"name": "r²SCAN on a slab", "program": "dft", "known_error": "In our r²SCAN tests on four faces of Fe and Ni, work functions were 0.25 to 1.0 eV too low, and Fe's mean surface energy matched measurement; other magnets' are untested."}, "notes": ["The slab was started in the crystal's magnetic order, and no other was tried at the face.", "The surface stress is rough: in our test on one face of a metal, it went from 0.8 to 1.9 N/m with the mesh and the thickness.", "The cut breaks 9.0 Nb–O (1.99 to 2.02 Å) bonds per nm², for the two new faces together.", "The slab is bare and stoichiometric. A learned potential (PET-OMat) chose its cut and starting positions, from which r²SCAN relaxed it. A reconstruction may have been missed, and no other thickness was tried.", "The remaining notes are on the crystal's structure and ground state.", "Without a U, r²SCAN can turn an insulating oxide or halide with moments into a metal.", "r²SCAN can give a metal moments that are too large, or that the real one lacks, and can choose the wrong order."], "caution": "The crystal's structure or ground state is in some doubt; see the notes after the results.", "structure": {"cell": {"a": 15.166, "b": 8.751, "c": 8.925, "beta": 123.86}, "sites": [["Nb", "8f", 0.1073, 0.2491, 0.0757], ["P", "4e", 0, 0.4673, 0.25], ["P", "8f", 0.1404, 0.1114, 0.7449], ["O", "8f", 0.0465, 0.1822, 0.5738], ["O", "8f", 0.0653, 0.4318, 0.9176], ["O", "8f", 0.0768, 0.3682, 0.2331], ["O", "8f", 0.133, 0.138, 0.9064], ["O", "8f", 0.1421, 0.0625, 0.2191], ["O", "8f", 0.2429, 0.1789, 0.7789]], "relaxed_in": "r²SCAN", "starting_structure": "a measured one from the Crystallography Open Database", "slab": {"atoms": 68, "thickness_A": 14.8, "surface_cell": {"a": 8.75, "b": 8.76, "gamma": 60.0}}}, "values": {"surface_energy_J_per_m2": 1.32, "work_function_eV": 6.04, "tensile_surface_stress_averaged_over_directions_N_per_m": 1.0, "outer_atoms_move_out_from_slab_middle_A": {"O": -0.07, "Nb": -0.6}}, "ground_state": {"method": "r²SCAN", "program": "dft", "energy_above_hull_meV_per_atom": 0, "magnetic_order": "ferromagnetic", "kind_of_order_is_decided_in_this_method": false}, "notes_on_the_results": {"notes": ["The remaining notes are on the crystal's structure and ground state.", "The crystal's relaxation began in space group R-3c with 34 atoms in the primitive cell, and didn't keep that symmetry.", "The magnetic order is undecided, since the lowest states are too close to rank with confidence.", "The ground state's Fermi level lies about 0.2 eV above a gap of about 3.4 eV, with 2 electrons between them for every 34 atoms."]}, "run_times": {"this_property": ["The learned potential PET-OMat, first guess at the structure, which DFT may not use (34 atoms): 16 s on 4 vCPUs (AMD EPYC).", "The learned potential PET-OMat, screening and relaxations of candidate slabs, 4 runs: from 2.0 min (at most 96 atoms, 1 face) to 15 min (at most 200 atoms, 9 faces) on 16 vCPUs, summing to 27 min.", "r²SCAN relaxation in a fixed cell, 6 runs (68 atoms, 25 k-points, spin-polarised, cell with vacuum): from 3.1 min (9 steps) to 5.9 min (10 steps) on 16 vCPUs (AMD EPYC), summing to 25 min.", "r²SCAN single point, 8 runs: from 70 s (68 atoms, 49 k-points, cell with vacuum) to 3.6 min (34 atoms, 539 k-points, spin-polarised) on 16 vCPUs (AMD EPYC), summing to 20 min.", "r²SCAN single point with band energies, 3 runs (68 atoms, 49 k-points, cell with vacuum): from 99 s (bands at 20 k-points) to 3.6 min (bands at 16 k-points, spin-polarised) on 16 vCPUs (AMD EPYC), summing to 7.2 min.", "Together these used 21 vCPU-hours.", "These runs were for 4 cuts of its faces together."]}}